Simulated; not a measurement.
{"formula": "BaMgSn2", "space_group": "Pnma", "property": "band gap", "method": {"name": "HSE06, without phonons or spin–orbit coupling, but for the values that name the coupling", "program": "dft", "known_error": "In our tests HSE06 closed several narrow gaps, of up to 0.3 eV, and an optical one of 0.75 eV. A zero can also be false where the real crystal has a lower symmetry."}, "values": {"band_gap_eV": 0.0, "band_gap_with_spin_orbit_eV": 0.0}, "structure": {"cell": {"a": 8.541, "b": 4.733, "c": 12.586}, "sites": [["Ba", "4c", 0.1415, 0.25, 0.1305], ["Mg", "4c", 0.0192, 0.25, 0.6416], ["Sn", "4c", 0.1637, 0.25, 0.4317], ["Sn", "4c", 0.1709, 0.25, 0.8433]], "relaxed_in": "r²SCAN", "starting_structure": "a calculated one from the Alexandria database"}, "ground_state": {"method": "r²SCAN", "program": "dft", "energy_above_hull_meV_per_atom": 52, "band_gap_eV": 0.0, "band_gap_with_spin_orbit_eV": 0.0, "magnetic_order": "none"}, "notes_on_the_results": {"notes": ["The valence and conduction bands overlap, by at least 0.36 eV.", "When HSE06 is made self-consistent with spin–orbit coupling, any gap is still under 0.05 eV."]}, "run_times": {"this_property": ["HSE06 single point with band energies (16 atoms, 54 k-points, bands at 7 k-points): 33 s on 32 vCPUs (AMD EPYC).", "HSE06+SOC single point with band energies (16 atoms, 54 k-points, bands at 3 k-points): 31 min on 8 vCPUs (Intel Xeon).", "Together these used 4.4 vCPU-hours."]}}